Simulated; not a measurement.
{"formula": "Ba5Ta2O10", "space_group": "Cmc2_1", "property": "vacancy", "of": {"defect": "Ba vacancy", "charge": 0}, "method": {"name": "r²SCAN supercell, relaxed in a fixed cell", "program": "dft", "known_error": "In 25 pure metals the vacancy's energy was 0.3 eV from the measured one on average and up to 1.1 eV off, and five vacancies other than O's in compounds with a gap were 0.2 to 1.1 eV too low; no alloy or metallic compound was checked, and of magnetic compounds only two oxides, whose O vacancies were 0.3 and 0.9 eV too high."}, "notes": ["Only the neutral defect was calculated, though in a crystal with a gap a charged one may cost less.", "An element's sites are numbered in the order in which the structure lists them.", "The values leave out spin–orbit coupling.", "The remaining notes are on the crystal's structure and ground state.", "In a wide-gap oxide of Ti, V, Nb, Ta, Mo or W, the gap in r²SCAN is typically 0 to 15% below the measured edge of absorption, by our tests."], "caution": "Some of these results are doubtful; see the notes after them.", "structure": {"cell": {"a": 6.058, "b": 10.594, "c": 18.192}, "sites": [["Ba", "4a", 0, -0.0014, 0], ["Ba", "4a", 0, 0.0067, 0.2686], ["Ba", "4a", 0, 0.3138, 0.1122], ["Ba", "4a", 0, 0.3256, 0.8854], ["Ba", "4a", 0, 0.3442, 0.6567], ["Ta", "4a", 0, 0.3328, 0.4637], ["Ta", "4a", 0, 0.3434, 0.3033], ["O", "4a", 0, 0.0718, 0.1334], ["O", "4a", 0, 0.1941, 0.3734], ["O", "4a", 0, 0.475, 0.5259], ["O", "4a", 0, 0.4863, 0.7651], ["O", "8b", 0.2198, 0.4078, 0.3882], ["O", "8b", 0.2299, 0.2368, 0.5094], ["O", "8b", 0.2389, 0.2851, 0.2451]], "relaxed_in": "r²SCAN", "starting_structure": "a guess, made by putting other elements into another crystal's structure, and relaxing or resizing it with learned potentials"}, "values": {"formation_energy_with_its_atom_put_in_its_element_eV": null, "element_as": null, "change_of_net_moment_muB": null}, "ground_state": {"method": "r²SCAN", "program": "dft", "energy_above_hull_meV_per_atom": 5, "magnetic_order": "none"}, "notes_on_the_results": {"notes": ["Another defect let the crystal relax to a form that is 3 meV per atom lower, so the crystal is unstable at 0 K.", "Its energy isn't settled. Of the 73 atoms over 5.0 Å away, it moves 2 by more than the 0.5 Å that is allowed. The largest such move is O's 0.52 Å, so the supercell may be too small for it, or the crystal unstable. In a supercell of 102 atoms that repeats every 10.5 Å, the calculation gave 6.33 eV for the vacancy on Ba3, against bcc Ba (space group Im-3m). That is after 0.88 eV was taken off, by an estimate, for electrons or holes that crowd the bands. The vacancy is set against the supercell relaxed without it, which lies 0.08 eV under the undistorted crystal. A lone vacancy's energy in this crystal may be very different, so nothing here counts as a value. A learned potential (PET-OMat) finds the crystal itself ready to distort, as DFT does, so DFT started from the undistorted crystal. There was no general search for other minima, and one may be lower. Eight further starting structures for DFT, on two of the sites, had a new bond between two of the vacancy's anions. Those gave no clearly lower form."]}, "run_times": {"this_property": ["The learned potential PET-OMat, relaxations of a supercell with a vacancy (101 atoms, 5 defect positions): 2.9 min on 16 vCPUs (AMD EPYC).", "r²SCAN relaxation in a fixed cell, 19 runs (3 k-points): from 51 s (101 atoms, 11 steps) to 2.8 min (101 atoms, spin-polarised, 14 steps) on 16 vCPUs (AMD EPYC), summing to 25 min.", "r²SCAN single point, 31 runs: from 16 s (34 atoms, 48 k-points) to 86 s (101 atoms, 16 k-points) on 16 vCPUs, summing to 24 min.", "r²SCAN single point (34 atoms, 9 k-points): 15 s on 4 vCPUs (AMD EPYC).", "Together these used 14 vCPU-hours.", "Its runs, timed or not, include those on the perfect crystal, but not any shared ones behind its element's energy."]}}